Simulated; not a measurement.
{"formula": "ZrNbNi", "space_group": "P2_1/m", "property": "optical response and colour of a metal", "method": {"name": "r²SCAN", "program": "dft", "known_error": "In our tests on 21 metals, its reflectance near 633 nm missed the measured one by 4 percentage points in the median, but by 19 to 28 in copper, TiN and AuAl₂, and in an earlier test by 38 in VN."}, "notes": ["The spectrum is that of independent particles, without local fields or spin–orbit coupling. The free electrons' damping isn't calculated, but taken as 0.1 eV. The transitions between bands are smeared by 0.1 eV, and their lifetimes, which would smooth peaks and dips, are left out.", "A reflectance is a flat surface's at normal incidence, and the colour is that of its mirror reflection in daylight. They and ε are means over polarisations. The film is free-standing and has that mean ε, and the sunlight is AM1.5G. The sphere is far smaller than the wavelength, and a value for a range is a mean over photon energy.", "The lowest plasmon is taken as the first energy at which ε₁ rises through zero with an ε₂ under 2, or under 5 if that zero is sharp. The strongest peak of energy loss can lie far higher. Over 8 eV ε₁ often grazes zero, so the plasmon can be many eV wide, and another zero could have counted. Its energy hasn't been tested against measurement."], "values": {"unscreened_plasma_energy_of_free_electrons_eV": 4.27, "least_unscreened_plasma_energy_over_polarisations_eV": 2.74, "polarisation_of_plasmon_and_onset": "in the direction in which the crystal conducts best", "lowest_plasmon_eV": 15.51, "interband_onset_eV": null, "reflectance_percent": {"450 nm": 56, "550 nm": 60, "633 nm": 63, "650 nm": 63}, "permittivity_at_633_nm": {"ε1": -6.8, "ε2": 28}, "interband_ε2": {"0.5 eV": 73, "0.75 eV": 56, "1 eV": 57, "1.25 eV": 47, "1.5 eV": 39, "2 eV": 26, "3 eV": 17, "5 eV": 11}, "plasmonic_quality_−ε1/ε2_at_633_nm": 0.25, "colour_CIELAB": {"L*": 82, "a*": 2, "b*": 4, "C*": 4}, "sunlight_absorbed_by_an_opaque_piece_percent": 36, "daylight_through_a_10_nm_film_percent": 19, "width_of_hyperbolic_range_eV": 0.0, "absorption_of_a_small_sphere_in_water_um2_per_um3": {"400 to 700 nm": 13, "700 to 1350 nm": 3.4}, "mean_interband_ε2_from_800_to_2500_nm": 53}, "structure": {"cell": {"a": 3.206, "b": 4.28, "c": 7.535, "beta": 93.61}, "sites": [["Zr", "2e", 0.216, 0.25, 0.1465], ["Nb", "2e", 0.752, 0.25, 0.506], ["Ni", "2e", 0.2825, 0.25, 0.7828]], "relaxed_in": "r²SCAN", "starting_structure": "a calculated one from the Alexandria database"}, "ground_state": {"method": "r²SCAN", "program": "dft", "energy_above_hull_meV_per_atom": 84, "magnetic_order": "none"}, "notes_on_the_results": {"notes": ["The free electrons' plasma energy is 4.27 eV (4.9 along a, 4.8 along b and 2.7 perpendicular to the ab plane). The plasmon is given for light polarised in the direction in which the crystal conducts best. With the transitions between bands, the lowest plasmon lies at 15.51 eV, where that polarisation's ε₁ rises through zero and ε₂, with the free electrons' part, is 1.1.", "For light polarised in the direction in which the crystal conducts best, the ε₂ of the transitions between bands is already over 1 at 0.3 eV, the lowest energy that is looked at, so no onset is given. A clear window, in which it stays under 1 just above the plasmon, is looked for only where the plasmon lies under 5 eV.", "At 633 nm, by axis, ε is −12 + 30i along a, −7.3 + 29i along b and −0.66 + 23i perpendicular to the ab plane. Depending on the polarisation, the reflectance runs from 57 to 68%, a contrast of 11 points.", "The absorption of a small sphere of it in water has no strong, clear peak between 0.5 and 5 eV, but rises to 49 μm² per μm³ by 5 eV. The sphere's plasmon needs ε₁ near −3.5 and a small ε₂.", "From 0.47 eV to 1.57 eV, ε₁ is negative for one polarisation and positive for another, and that is the widest of several such stretches. But to count as hyperbolic it has to be larger in size than ε₂ in both, and no such range is 0.05 eV wide. Within that stretch it comes nearest at 0.68 eV, where ε is −31 + 81i along a and 18 + 41i along c."]}, "run_times": {"this_property": ["r²SCAN single point with independent-particle optics (6 atoms, 560 k-points, 280-point k-mesh for the optics, 106 bands, k·p interpolation between the k-points): 3.0 min on 4 vCPUs (Intel Xeon)."]}}